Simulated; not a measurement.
{"title": "The residual resistivity of ZrSi2 (C49) with vacancies on sites of Zr, 2.9 for each 100 of all its sites, which is 9% of its Zr sites", "composition, at.%": {"Zr": 31.3, "Si": 68.7}, "the perfect crystal": "ZrSi2 (C49), Cmcm (63)", "series": ["The residual resistivity of ZrSi2 (C49) with vacancies on sites of Zr", "The residual resistivity of ZrSi2 (C49) with defects, about 3 for each 100 of all the crystal's sites", "The residual resistivity of silicides with vacancies on sites of the other element, about 3 for each 100 of all the crystal's sites"], "method": "The Kubo–Greenwood formula, summed by our own script on the levels and velocities of plane-wave PAW DFT in VASP 6.6.1, in r²SCAN, PBEsol and LDA, all on structures that PBEsol relaxed at 400 eV on 2×2×2 k-points. Each method has one self-consistent run on each cell, on 8 other inequivalent k-points, at 400 eV, with a Gaussian smearing of 0.1 eV and the PBE PAW datasets Si and Zr_sv. The runs have no spin, and no moments were tried. A periodic cell conducts perfectly by itself, so each one's conductivity, as a mean over directions, was summed with an added scattering rate η of 0.1 to 0.5 eV (a Lorentzian's half width), and fitted to 1/(ρ + aη) + cη. The result is the cells' mean ρ, and the extrapolation is our own. The atoms are at rest, so it leaves out phonons, as well as grain boundaries, surfaces, spin–orbit coupling and localisation beyond the cell.", "structures found by": "Three supercells of different shapes each had 68 Zr and 136 Si sites. In each, 6 random Zr atoms were taken out. Each cell was shaken and relaxed on the learned potential PET-MAD, and PBEsol then relaxed its atoms and its cell. The disorder is frozen in, and wasn't annealed. We didn't calculate whether the crystal would hold so much, or would hold it in this form, so a real film may instead have other defects, clusters or a second phase.", "our tests": "We compared about 680 of our results with about 3 defects for each 100 sites, in PBEsol, with the dilute limit by another method and program, which they needn't match exactly. In hosts with ample carriers, about 530 defects with no spin gave a median of 0.99 times that limit, with four fifths between 0.78 and 1.22 times, and all between 0.3 and 2.5. Another 70 weak scatterers, whose limit is under 5 µΩ·cm, gave 0.8 to 2.3 times, and 34 that were run with spin 0.2 to 1.9. In semimetals and other hosts with few carriers, 46 gave 0.1 to 3.3 times. That leaves out the cases that we call unresolved and ten whose guests lay in another place, and no larger amount was compared. The functionals share these errors, so their spread is no bound on them.", "lab check": "This method narrowly passed its lab check on crystals. r²SCAN (or PBEsol, for three with moments) was off by a factor of 1.32 on average, where our limit for passing is 1.35, against the measured residual resistivities of 21 crystals with 2 to 26% of vacancies or solutes. It gave 0.6 to 1.3 times the measured value, but 3.5 times for one nitride whose perfect crystal is unstable. It put in the right order all ten pairs that differ only in amount, and whose measured values differ by over 20%. None had interstitials or exchanged atoms, and none was of NiAl, TiN, Ru, Mo, Rh or Ir.", "results": {"r²SCAN": {"the residual resistivity, in µΩ·cm": 122, "the same from each cell alone, µΩ·cm": [109, 114, 141], "the same from η of 0.2 to 0.6 eV, µΩ·cm": 135, "the same for the perfect crystal, which should give zero, µΩ·cm": 5.4, "states at the Fermi level, per eV and atom": 0.21, "the perfect crystal's states there": 0.2}, "PBEsol": {"the residual resistivity, in µΩ·cm": 122, "the same from each cell alone, µΩ·cm": [109, 118, 139], "the same from η of 0.2 to 0.6 eV, µΩ·cm": 136, "the same for the perfect crystal, which should give zero, µΩ·cm": 6.1, "states at the Fermi level, per eV and atom": 0.23, "the perfect crystal's states there": 0.23}, "LDA": {"the residual resistivity, in µΩ·cm": 124, "the same from each cell alone, µΩ·cm": [110, 120, 143], "the same from η of 0.2 to 0.6 eV, µΩ·cm": 138, "the same for the perfect crystal, which should give zero, µΩ·cm": 6.2, "states at the Fermi level, per eV and atom": 0.23, "the perfect crystal's states there": 0.23}}, "the methods' range, as % of their mean": 2, "the resistivity over the number of defects for each 100 of all the sites, µΩ·cm": {"r²SCAN": 41, "PBEsol": 41, "LDA": 42}, "each element's rough share of the states at the Fermi level within the atoms' spheres, in r²SCAN, %": {"Zr": 62, "Si": 38}, "the relaxed cells, in PBEsol": {"density, g/cm³": 4.81, "the perfect crystal's density, g/cm³": 5.0, "swelling over the perfect crystal with as many sites, % by volume (unsure by 0.5 points or more)": -1.7, "the largest principal strain of any cell against the perfect crystal, at equal volumes, % (unsure by up to 2 points)": 0.6, "rms move of the atoms from their sites, Å": 0.11, "shortest and typical distance from an atom of the first element to the nearest of the second, Å": {"Zr–Zr": [3.44, 3.5], "Zr–Si": [2.62, 2.67], "Si–Si": [2.31, 2.48]}}, "the first cell": {"vectors, Å": [[-0.005, -14.406, 0.003], [3.666, 0.004, -14.555], [14.651, 0.004, 3.636]], "atoms, Å": [["Si", 5.48, -13.71, -11.78], ["Si", 5.48, -0.8, -13.65], ["Si", 5.5, -10.8, -13.62], ["Si", 5.49, -3.87, -11.82], ["Si", 3.82, -6.3, -4.64], ["Si", 3.72, -7.8, -6.45], ["Si", 3.71, -3.69, -6.36], ["Si", 3.67, -10.81, -4.57], ["Si", 3.48, -6.27, -0.81], ["Si", 3.65, -7.87, -2.73], ["Si", 3.67, -3.6, -2.75], ["Si", 3.65, -10.8, -0.9], ["Si", 6.93, -6.08, -11.81], ["Si", 7.26, -7.78, -13.57], ["Si", 7.27, -3.69, -13.66], ["Si", 7.32, -10.8, -11.8], ["Si", 5.52, -13.74, -8.19], ["Si", 5.63, -0.96, -9.92], ["Si", 5.48, -10.82, -10.0], ["Si", 5.5, -3.82, -8.2], ["Si", 5.49, -13.72, -4.58], ["Si", 5.65, -0.94, -6.46], ["Si", 5.48, -10.81, -6.39], ["Si", 5.49, -3.72, -4.59], ["Si", 5.48, -13.61, -0.91], ["Si", 5.48, -0.82, -2.71], ["Si", 5.49, -10.8, -2.75], ["Si", 5.49, -3.59, -0.88], ["Si", 9.15, -13.71, -11.78], ["Si", 5.49, -0.79, 0.9], ["Si", 5.47, -10.81, 0.92], ["Si", 9.15, -3.61, -11.82], ["Si", 6.97, -6.18, -8.19], ["Si", 7.25, -7.72, -10.02], ["Si", 7.28, -3.51, -9.91], ["Si", 7.32, -10.8, -8.19], ["Si", 7.14, -6.23, -4.64], ["Si", 7.26, -7.81, -6.4], ["Si", 7.28, -3.54, -6.44], ["Si", 7.31, -10.8, -4.57], ["Si", 7.31, -6.42, -0.88], ["Si", 7.3, -7.91, -2.76], ["Si", 7.31, -3.62, -2.69], ["Si", 7.3, -10.8, -0.91], ["Si", 10.95, -6.39, -11.81], ["Si", 7.31, -8.0, 0.93], ["Si", 7.3, -3.6, 0.94], ["Si", 10.97, -10.78, -11.82], ["Si", 9.13, -13.74, -8.18], ["Si", 9.0, -0.97, -9.91], ["Si", 9.14, -10.81, -10.0], ["Si", 9.12, -3.5, -8.2], ["Si", 9.16, -13.72, -4.6], ["Si", 9.0, -0.99, -6.48], ["Si", 9.15, -10.81, -6.38], ["Si", 9.15, -3.61, -4.56], ["Si", 9.15, -13.7, -0.86], ["Si", 9.15, -0.79, -2.73], ["Si", 9.14, -10.8, -2.74], ["Si", 9.17, -3.61, -0.91], ["Si", 12.86, -13.71, -11.83], ["Si", 9.32, -0.95, 1.01], ["Si", 9.16, -10.81, 0.92], ["Si", 12.86, -3.5, -11.81], ["Si", 10.95, -6.39, -8.2], ["Si", 10.97, -7.97, -10.0], ["Si", 10.96, -3.61, -10.0], ["Si", 10.97, -10.79, -8.19], ["Si", 10.96, -6.42, -4.56], ["Si", 10.97, -7.99, -6.38], ["Si", 10.99, -3.6, -6.38], ["Si", 10.96, -10.8, -4.54], ["Si", 10.99, -6.4, -0.91], ["Si", 10.98, -8.01, -2.73], ["Si", 10.98, -3.63, -2.74], ["Si", 10.98, -10.81, -0.91], ["Si", 14.67, -6.4, -11.82], ["Si", 11.0, -7.99, 0.91], ["Si", 11.0, -3.48, 0.98], ["Si", 11.0, -10.79, 2.73], ["Si", 12.81, -13.69, -8.24], ["Si", 12.97, -0.93, -10.1], ["Si", 12.81, -10.81, -10.01], ["Si", 12.82, -3.6, -8.17], ["Si", 12.97, -13.44, -4.46], ["Si", 12.81, -0.69, -6.31], ["Si", 12.82, -10.81, -6.39], ["Si", 12.82, -3.6, -4.56], ["Si", 12.93, -13.55, -0.96], ["Si", 12.86, -0.68, -2.76], ["Si", 12.86, -10.9, -2.73], ["Si", 12.82, -3.6, -0.93], ["Si", 12.78, -13.75, 2.75], ["Si", 12.71, -0.86, 0.94], ["Si", 12.83, -10.8, 0.93], ["Si", 12.79, -3.52, 2.73], ["Si", 14.69, -6.4, -8.18], ["Si", 14.67, -7.98, -9.99], ["Si", 14.67, -3.49, -10.05], ["Si", 14.67, -10.78, -8.2], ["Si", 14.69, -6.44, -4.56], ["Si", 14.67, -8.01, -6.37], ["Si", 14.68, -3.62, -6.35], ["Si", 14.66, -10.91, -4.5], ["Si", 14.66, -6.44, -0.93], ["Si", 14.66, -8.03, -2.74], ["Si", 14.66, -3.6, -2.74], ["Si", 14.67, -10.92, -0.96], ["Si", 14.82, -6.23, 2.8], ["Si", 14.66, -7.93, 0.94], ["Si", 14.67, -3.6, 0.87], ["Si", 14.66, -10.78, 2.75], ["Si", 16.51, -13.74, -8.24], ["Si", 16.35, -1.0, -10.1], ["Si", 16.51, -10.79, -10.0], ["Si", 16.48, -3.61, -8.16], ["Si", 16.34, -13.48, -4.46], ["Si", 16.52, -0.73, -6.32], ["Si", 16.5, -10.81, -6.39], ["Si", 16.5, -3.61, -4.55], ["Si", 1.67, -13.47, -4.65], ["Si", 1.81, -0.71, -6.37], ["Si", 1.82, -10.9, -6.36], ["Si", 1.83, -3.59, -4.58], ["Si", 1.84, -13.63, -0.91], ["Si", 1.85, -0.73, -2.79], ["Si", 1.82, -10.8, -2.71], ["Si", 1.82, -3.73, -0.87], ["Si", 4.01, -6.14, -11.82], ["Si", 3.73, -7.78, -13.6], ["Si", 3.73, -3.68, -13.65], ["Si", 3.67, -10.81, -11.81], ["Si", 4.1, -6.06, -8.19], ["Si", 3.74, -7.71, -9.97], ["Si", 3.7, -3.66, -10.02], ["Si", 3.68, -10.81, -8.19], ["Zr", 5.49, -8.67, -11.79], ["Zr", 3.67, -12.95, -6.38], ["Zr", 3.69, -1.52, -4.59], ["Zr", 3.65, -12.93, -2.75], ["Zr", 3.64, -1.52, -0.9], ["Zr", 7.32, -12.93, -13.62], ["Zr", 7.31, -1.56, -11.86], ["Zr", 5.5, -8.68, -8.21], ["Zr", 5.48, -8.67, -4.56], ["Zr", 5.47, -5.71, -2.66], ["Zr", 5.47, -8.68, -0.9], ["Zr", 5.45, -5.71, 0.93], ["Zr", 9.13, -8.68, -11.81], ["Zr", 7.32, -12.94, -10.01], ["Zr", 7.32, -12.94, -6.36], ["Zr", 7.32, -1.54, -4.52], ["Zr", 7.33, -12.93, -2.74], ["Zr", 7.34, -1.5, -0.89], ["Zr", 7.31, -12.92, 0.93], ["Zr", 10.98, -1.49, -11.81], ["Zr", 9.09, -5.67, -9.99], ["Zr", 9.13, -8.68, -8.2], ["Zr", 9.11, -5.68, -6.4], ["Zr", 9.13, -8.68, -4.57], ["Zr", 9.13, -5.73, -2.74], ["Zr", 9.14, -8.69, -0.91], ["Zr", 9.16, -5.68, 0.94], ["Zr", 12.83, -8.68, -11.82], ["Zr", 10.99, -12.92, -10.01], ["Zr", 11.02, -1.48, -8.19], ["Zr", 11.0, -12.92, -6.37], ["Zr", 10.98, -1.5, -4.55], ["Zr", 10.97, -12.92, -2.73], ["Zr", 10.99, -1.51, -0.96], ["Zr", 11.0, -12.93, 0.9], ["Zr", 12.83, -5.68, -10.01], ["Zr", 12.82, -8.68, -8.19], ["Zr", 12.82, -5.72, -6.37], ["Zr", 12.82, -8.73, -4.55], ["Zr", 12.83, -5.73, -2.75], ["Zr", 12.83, -8.72, -0.92], ["Zr", 12.84, -5.69, 0.92], ["Zr", 12.84, -8.67, 2.75], ["Zr", 14.66, -12.91, -10.0], ["Zr", 14.65, -1.5, -8.13], ["Zr", 14.66, -12.91, -6.43], ["Zr", 14.66, -1.49, -4.56], ["Zr", 14.64, -1.47, -0.91], ["Zr", 14.65, -12.92, 0.96], ["Zr", 14.67, -1.52, 2.7], ["Zr", 16.5, -5.68, -10.0], ["Zr", 16.52, -8.67, -8.18], ["Zr", 16.54, -5.72, -6.36], ["Zr", 16.49, -8.74, -4.55], ["Zr", 1.86, -5.73, -6.39], ["Zr", 1.84, -8.72, -4.57], ["Zr", 1.85, -5.71, -2.8], ["Zr", 1.84, -8.67, -0.89], ["Zr", 3.68, -12.93, -13.65], ["Zr", 3.67, -1.54, -11.83], ["Zr", 3.65, -12.96, -9.98], ["Zr", 3.68, -1.56, -8.17]]}, "run_times": ["relaxations with the learned potential PET-MAD, and not DFT, 4 runs (198 to 204 atoms): 17 to 53 s each on 4 vCPUs (AMD EPYC, Intel Xeon).", "PBEsol relaxation, in VASP, 4 runs (198 to 204 atoms): 2,259 to 5,168 s each on 32 vCPUs (AMD EPYC, Intel Xeon).", "r²SCAN single point with optical matrix elements, in VASP, 6 runs (198 to 204 atoms): 1,566 to 4,135 s each on 32 vCPUs (AMD EPYC).", "PBEsol single point with optical matrix elements, in VASP, 6 runs (198 to 204 atoms): 1,010 to 2,361 s each on 32 vCPUs (AMD EPYC, Intel Xeon).", "LDA single point with optical matrix elements, in VASP, 6 runs (198 to 204 atoms): 1,492 to 2,205 s each on 32 vCPUs (AMD EPYC, Intel Xeon)."]}